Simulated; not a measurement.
{"formula": "BAs", "space_group": "F-43m", "property": "a dopant's or impurity's charge states, levels and formation energy", "of": {"defect": "Sb on As's site"}, "series": ["Guests on As's site in BAs (F-43m)", "Sb on As's site in different crystals"], "results": {"r²SCAN": {"method": {"name": "r²SCAN supercell at one k-point, searched from several starting structures in PBEsol, corrected for its size, and set against HSE06's band edges, with the energies of the states that are stable or nearly so from a larger supercell of 128 atoms at four k-points", "program": "VASP 6.6.1 for the supercells and the alignment of the band edges, and our DFT code for the host's permittivities, gap in HSE06 and competing phases, with our own scripts for the search, the relaxations and the size correction", "known_error": "As it's run here, against 16 measured levels of s and p elements on a site (12 in Si or Ge), this method was 0.09 eV off on average, or 7% of the gap (34% at worst), where guessing mid-gap is 31% off. That passed our mark. It gave no value for 2 more. The tests of the method as it's run here weren't blind: the calculation, and our rules for which values count, were refined after results on those cases had been seen, though nothing was fitted to them. Formation energies were checked only for 8 interstitial 3d metals in Si, and were 0.43 eV (16%) from measured ones on average, and mostly too low.", "formation_energies": "They are VASP's, all lowered by 0.05 eV, which is our DFT code's difference from it on single points at a charge of 0, each with its own elements. That is because VASP's PAW files here are lighter."}, "values": {"host_band_gap_in_HSE06_eV": 1.83, "stable_charges": [0], "transition_levels": [], "formation_energy_with_fermi_level_at_valence_band_top_eV": {"0": 1.31}, "formation_energy_with_fermi_level_in_mid_gap_eV": 1.31, "growth_for_these_energies": {"favours_the_defect": "most", "chemical_potentials_from_elements_at_0_K_eV": {"Sb": 0.0, "As": 0.0}, "in_equilibrium_with": ["the phases into which the crystal would decompose, in its place", "elemental As", "elemental Sb"]}}, "bader_charges": {"method": "Bader's partition of r²SCAN's density in our DFT code, on VASP's structures and spins, in units of e. They are usually much smaller than formal charges.", "by_the_cell's_charge": {"0": {"guest": 0.53, "atom_that_it_replaces": -0.21, "nearest_neighbours": [{"element": "B", "count": 4, "mean_charge": 0.03, "in_the_perfect_crystal": 0.21}]}}}, "second_code": {"method": "Our DFT code repeated the stable states in r²SCAN as single points on VASP's structures and spins, with its own PAW files and its own energies of the elements. It then searched each for a lower electronic state, with the spin free and the atoms held. The structures, the band edges, any change in a larger supercell and any hydrogen-like estimate are taken from the first calculation, so those aren't checked.", "formation_energy_from_the_elements_in_mid_gap": {"VASP_eV": 1.36, "dft_eV": 1.31, "difference_as_percent": -4.0}, "search_by_charge": {"0": "It found no state more than 0.05 eV lower."}}}, "HSE06": {"method": {"name": "HSE06 supercell at one k-point, with the atoms relaxed from where r²SCAN left them after a search in PBEsol, and corrected for its size, with r²SCAN's changes of energy in a larger supercell of 128 atoms at four k-points", "program": "Our DFT code, after the semilocal runs in VASP 6.6.1, with our own scripts for the search, the relaxations and the size correction", "known_error": "As it's run here, against 18 measured levels of s and p elements on a site (13 in Si or Ge), this method was 0.08 eV off on average, or 9% of the gap (36% at worst), and mostly too high, where guessing mid-gap is 32% off. That passed our mark. The tests of the method as it's run here weren't blind: the calculation, and our rules for which values count, were refined after results on those cases had been seen, though nothing was fitted to them."}, "values": {"host_band_gap_eV": 1.83, "stable_charges": [0], "transition_levels": []}}, "DD-RSH-CAM": {"method": {"name": "DD-RSH-CAM supercell at one k-point, with the atoms relaxed from where r²SCAN left them after a search in PBEsol, and corrected for its size, with r²SCAN's changes of energy in a larger supercell of 128 atoms at four k-points", "program": "Our DFT code, after the semilocal runs in VASP 6.6.1, with our own scripts for the search, the relaxations and the size correction", "known_error": "As it's run here, against 16 measured levels of s and p elements on a site (13 in Si or Ge), this method was 0.10 eV off on average, or 10% of the gap (42% at worst), and mostly too high, where guessing mid-gap is 31% off. That passed our mark. It gave no value for 2 more. The tests of the method as it's run here weren't blind: the calculation, and our rules for which values count, were refined after results on those cases had been seen, though nothing was fitted to them."}, "values": {"host_band_gap_eV": 1.79, "stable_charges": [0], "transition_levels": []}}}, "agreement": "The functionals r²SCAN, HSE06 and DD-RSH-CAM agree that this defect stays neutral, with no donor or acceptor level. These results aren't independent: the hybrids start from r²SCAN's structures and spins, or from each other's, and try no other charge, and r²SCAN takes HSE06's band edges.", "formation_energy_from_the_elements_in_mid_gap": {"about": "The guest comes from its element at 0 K, and any atom that it replaces returns to its own, so no compound limits their chemical potentials. The Fermi level is in the middle of HSE06's gap, and each method has its own lowest charge there. The elements have r²SCAN's structures and magnetic orders in each method, but for weak moments and moves worth under 0.05 eV, and any change that r²SCAN found in a larger supercell is added in each. Unless it's noted otherwise, the r²SCAN and rev-vdW-DF2 values are VASP's, shifted by our DFT code's difference from it on single points in r²SCAN. The HSE06 value comes from the same code and supercells as its levels, with no dispersion forces. The rev-vdW-DF2 value comes from single points in VASP on r²SCAN's structures and spins, at each charge within 0.5 eV of the lowest in r²SCAN. HSE06's and rev-vdW-DF2's formation energies haven't been checked against measurements.", "r²SCAN": {"program": "VASP, shifted towards our DFT code", "charge": 0, "energy_eV": 1.31}, "HSE06": {"program": "our DFT code", "charge": 0, "energy_eV": 1.24, "by_charge_with_fermi_level_at_valence_band_top_eV": {"0": 1.24}}, "rev-vdW-DF2": {"program": "VASP, shifted towards our DFT code", "charge": 0, "energy_eV": 1.35}, "agreement": {"on_the_sign": "they agree", "spread_eV": 0.11, "spread_as_percent_of_the_mean_size": 8}}, "explaining_quantities": {"about": "These are for the first supercell, and the charges that came out stable, except those whose energy is only an estimate. Each functional relaxes from the last one's structure, and stops once it's predicted to gain under 8 meV more (16 in r²SCAN, after its first step), so distances may be a few hundredths of an Å off its own minimum, or still the last one's. One k-point can split bonds that should be equal, by as much as 6% for a soft centre in a narrow gap, and so a splitting of that size doesn't show a real distortion. A guest's move off its site may be false too. Orbitals are Kohn–Sham ones at the supercell's one k-point, which misses the band edges, and count from that functional's own valence-band top with no correction for the cell's charge, so they aren't transition levels. The nearest atoms needn't all be bonded.", "host_band_edges_on_r²SCAN's_structure_with_the_mean_potentials_aligned": {"r²SCAN": {"valence_band_top_eV": 0.0, "conduction_band_bottom_eV": 1.37}, "HSE06": {"valence_band_top_eV": -0.3, "conduction_band_bottom_eV": 1.52}}, "host_static_permittivity_in_r²SCAN_principal_values": [9.4, 9.4, 9.4], "r²SCAN": {"moments_and_shares": "within VASP's atomic spheres", "nearest_atoms_of_the_replaced_atom_Å": {"B": [2.07, 2.07, 2.08, 2.08]}, "by_charge": {"0": {"no_atom_moved_in_this_functional": true, "nearest_atoms_Å": {"B": [2.19, 2.19, 2.2, 2.19]}, "guest_off_its_site_Å": 0.01, "largest_move_of_a_host_atom_Å": 0.12, "the_cell's_moment_μB": 0, "highest_filled_orbital": {"eV": -0.26, "percent_on_the_guest": 3}, "lowest_empty_orbital": {"eV": 1.92, "percent_on_the_guest": 2}}}}, "HSE06": {"moments_and_shares": "Hirshfeld's and Voronoi's, in our DFT code", "nearest_atoms_of_the_replaced_atom_Å": {"B": [2.07, 2.07, 2.08, 2.08]}, "by_charge": {"0": {"no_atom_moved_in_this_functional": true, "nearest_atoms_Å": {"B": [2.19, 2.19, 2.2, 2.19]}, "guest_off_its_site_Å": 0.01, "largest_move_of_a_host_atom_Å": 0.12, "the_cell's_moment_μB": 0, "highest_filled_orbital": {"eV": -0.35, "percent_on_the_guest": 3}, "lowest_empty_orbital": {"eV": 2.39, "percent_on_the_guest": 2}}}}, "DD-RSH-CAM": {"moments_and_shares": "Hirshfeld's and Voronoi's, in our DFT code", "nearest_atoms_of_the_replaced_atom_Å": {"B": [2.07, 2.07, 2.08, 2.08]}, "by_charge": {"0": {"no_atom_moved_in_this_functional": true, "nearest_atoms_Å": {"B": [2.19, 2.19, 2.2, 2.19]}, "guest_off_its_site_Å": 0.01, "largest_move_of_a_host_atom_Å": 0.12, "the_cell's_moment_μB": 0, "highest_filled_orbital": {"eV": -0.33, "percent_on_the_guest": 3}, "lowest_empty_orbital": {"eV": 2.35, "percent_on_the_guest": 2}}}}}, "structure": {"host": {"relaxed_in": "r²SCAN", "relaxed_by": "our DFT code", "cell": {"a": 4.784}, "sites": [["B", "4a", 0, 0, 0], ["As", "4c", 0.25, 0.25, 0.25]], "starting_structure": "a measured one from the Crystallography Open Database"}, "defect_in_r²SCAN": {"supercell_vectors_Å": [[-7.177, 0.0, 7.177], [0.0, 7.177, 7.177], [-7.177, 7.177, 0.0]], "the_16_nearest_atoms_from_the_guest_by_charge_Å": {"0": [["B", -1.26, -1.26, -1.26], ["B", 1.26, 1.26, -1.26], ["B", -1.27, 1.27, 1.27], ["B", 1.27, -1.27, 1.27], ["As", -2.41, 0.01, 2.4], ["As", 0.01, -2.41, 2.4], ["As", -2.41, 2.41, 0.0], ["As", -0.01, 2.41, 2.4], ["As", 2.41, -0.01, 2.4], ["As", -2.41, -2.41, -0.01], ["As", 2.41, -2.41, 0.0], ["As", -2.4, 0.0, -2.41], ["As", 0.0, -2.4, -2.41], ["As", 2.41, 0.01, -2.41], ["As", 0.0, 2.41, -2.41], ["As", 2.41, 2.41, -0.01]]}}}, "notes": {"on all the methods": ["Charges from +2 to −2 were calculated, in a supercell of 54 atoms whose images lie 10.1 Å apart. There, at one mean-value k-point, away from Γ, VASP relaxed 19 defect structures with PBEsol, and then, with r²SCAN, the best at each charge that the defect held. A relaxation stops, often at its first step in the second functional, once it is predicted to gain under 4 meV more in the first or 8 meV in the second (16 after its first step), and that gain is counted. One that runs out of steps may have up to 50 meV left. The size correction (after Kumagai and Oba) uses a static permittivity of 9.4. Of the structures in PBEsol, 4 began from random distortions, at a charge of 0. Where PBEsol left other forms near the best there, the lowest few were relaxed in r²SCAN too. That stage found no clearly lower state that is counted.", "At a charge of 0, it has 4 B at 2.19 Å, where As had 4 B at 2.07 Å.", "An electron that might trap itself beside it wasn't sought.", "Only the nearest neighbours are listed, so longer bonds may be left out.", "Every value leaves out spin–orbit coupling, which in r²SCAN narrows the host's gap by 0.07 eV (5%).", "The host was relaxed with its symmetry kept. On a coarser k-mesh that both codes took, VASP's gap with the supercell's PAW files differs from our DFT code's in HSE06 by +0.004 eV (+0.2%), and in DD-RSH-CAM by +0.047 eV (+2.6%). The conduction-band bottom is set by our DFT code's gap, so depths below it from VASP's cells would change by as much against VASP's own.", "DD-RSH-CAM's share of exact exchange comes from the electronic permittivity in r²SCAN, and wasn't made self-consistent. Fitted to the screening in the random-phase approximation on r²SCAN's bands, its inverse range is 1.37 Å⁻¹.", "The search can still miss a lower structure. In 91 settled defects of a random sample, twelve further random starting structures at each charge that they held lowered the least energy at some Fermi level by over 0.1 eV in 11, in r²SCAN's first supercell. The median of those falls was 0.4 eV (17% of the gap), and the largest 1.9 eV. Counting unstable charges too, 27 of 424 states fell by over 0.1 eV. This record's values include no such further random structures.", "To scale any error here, 0.1 eV is 5.5% of this crystal's gap in HSE06. The tests and other runs of ours that the methods' notes cite mostly used earlier builds of the programs."], "on r²SCAN": ["Aligned by the mean electrostatic potential, HSE06's valence-band top lies 0.30 eV below r²SCAN's, and its conduction-band bottom 0.15 eV above r²SCAN's, whose gap is 1.37 eV with the supercell's settings. Unless it is said below, a deep level stays put while those edges move, so its depth changes by that edge's shift.", "With r²SCAN, VASP also relaxed the states that are stable or nearly so in a larger supercell, of 128 atoms whose images lie 13.5 Å apart, and corrected them likewise. That changed their energies by −0.05 eV at 0. In that cell they and the perfect crystal were last relaxed with four k-points in place of one, which by itself changed their energies by up to 0.01 eV. The results include those changes, while the structures are the first cell's. Any other charge takes the change of the nearest one that was repeated. Counting from the valence-band top, the first cell alone gave no level in the gap.", "The defect is neutral at every Fermi level, with no level in the gap.", "These energies put the crystal 23 meV per atom above its competing phases of other formulas, which is within the functional's error, so it is taken as level with them, which narrows the chemical potentials' range or fixes them.", "The chemical potentials rest on energies at 0 K in r²SCAN, by our DFT code, of the elements, the host and any competing phases, each relaxed within its symmetry and searched for lower magnetic states in small cells. Those phases were picked from lists of known and predicted crystals by earlier calculations and learned potentials' estimates, so one may have been missed. Unmeasured cells that seem to be only the host with a little of the guest weren't counted."], "on HSE06": ["Our DFT code then relaxed the perfect cell and one of the defect's structures in HSE06, on the same lattice. The perfect cell's atoms hardly moved. The valence-band top is the perfect cell's highest level, moved by HSE06's step from its k-point to the true top, and the gap of 1.8 eV is HSE06's by our DFT code.", "At each structure's end our DFT code searched for a lower electronic state, with the net spin free. The atoms were held in that search, so it can miss a state that is lower only once they have moved. For the states that count it found none more than 0.03 eV lower.", "With r²SCAN, VASP also relaxed the states that are stable or nearly so in a larger supercell, of 128 atoms whose images lie 13.5 Å apart, and corrected them likewise. That changed their energies by −0.05 eV at 0. In that cell they and the perfect crystal were last relaxed with four k-points in place of one, which by itself changed their energies by up to 0.01 eV. HSE06 wasn't run in that cell, and its energies at those charges are given the same changes. Any other charge takes the change of the nearest one that was repeated.", "The defect is neutral at every Fermi level, with no level found in the gap. No positive state was found to be stable in the gap. No negative state was found to be stable in the gap.", "Counting from the valence-band top, the study from r²SCAN's energies, in the same gap, has no level in the gap.", "The defect's own relaxation in HSE06 gained 0.00 eV at 0."], "on DD-RSH-CAM": ["Our DFT code then relaxed the perfect cell and one of the defect's structures in DD-RSH-CAM, on the same lattice. The perfect cell's atoms hardly moved. The valence-band top is the perfect cell's highest level, moved by DD-RSH-CAM's step from its k-point to the true top, and the gap of 1.8 eV is DD-RSH-CAM's by our DFT code. DD-RSH-CAM's share of exact exchange falls from 100% at short range to 11% at long range, which is the inverse of the crystal's electronic permittivity, and is half way between at 0.3 Å.", "At each structure's end our DFT code searched for a lower electronic state, with the net spin free. The atoms were held in that search, so it can miss a state that is lower only once they have moved. For the states that count it found none more than 0.03 eV lower.", "With r²SCAN, VASP also relaxed the states that are stable or nearly so in a larger supercell, of 128 atoms whose images lie 13.5 Å apart, and corrected them likewise. That changed their energies by −0.05 eV at 0. In that cell they and the perfect crystal were last relaxed with four k-points in place of one, which by itself changed their energies by up to 0.01 eV. DD-RSH-CAM wasn't run in that cell, and its energies at those charges are given the same changes. Any other charge takes the change of the nearest one that was repeated.", "The defect is neutral at every Fermi level, with no level found in the gap. No positive state was found to be stable in the gap. No negative state was found to be stable in the gap.", "Counting from the valence-band top, the study from r²SCAN's energies, in HSE06's gap of 1.8 eV, has no level in the gap.", "The defect's own relaxation in DD-RSH-CAM gained 0.00 eV at 0."]}, "run_times": ["HSE06 single point, with a search for lower states, in our DFT code (54 atoms): 76 s on 8 vCPUs (AMD EPYC).", "HSE06 relaxation, with a search for lower states, in our DFT code, 2 runs (54 atoms): 43 to 92 s each on 8 vCPUs (AMD EPYC, Intel Xeon).", "HSE06 band edges of the host in our DFT code (2 atoms): 4 s on 16 vCPUs (AMD EPYC).", "DD-RSH-CAM single point, with a search for lower states, in our DFT code (54 atoms): 85 s on 8 vCPUs (AMD EPYC).", "DD-RSH-CAM relaxation, with a search for lower states, in our DFT code, 2 runs (54 atoms): 68 to 100 s each on 8 vCPUs (AMD EPYC, Intel Xeon).", "DD-RSH-CAM band edges of the host in our DFT code (2 atoms): 4 s on 16 vCPUs (AMD EPYC).", "HSE06 single point of a reference in our DFT code, 2 runs (2 atoms): 18 to 28 s each on 8 vCPUs (AMD EPYC).", "r²SCAN single point, with a search for lower states, in our DFT code, 2 runs (54 atoms): 30 to 49 s each on 8 vCPUs (Intel Xeon).", "r²SCAN single point of a reference in our DFT code, 2 runs (2 atoms): 5 s each on 8 vCPUs (AMD EPYC)."]}